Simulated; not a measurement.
{"formula": "Ti4FeCo", "space_group": "P4/mmm", "property": "Bader charges", "method": {"name": "r²SCAN, with Bader's analysis of the density", "program": "our DFT code", "known_error": "In our tests on over 100 crystals, our DFT code's and VASP's mean charges of an element differed by 0.01 e in the median, and by about 0.3 e at most, in perchlorates, where our DFT code's match a calculation with all the electrons."}, "notes": ["Sites are numbered by element in the order of the structure's list, and are given only where an element's atoms differ by 0.05 e or more.", "A Bader charge is not an oxidation state: in a salt it's usually smaller, and in an alloy it also counts how the atoms share the space.", "Our own script averages the atoms' charges, and gives any maximum of the density on a bond between two like atoms of a non-metal or metalloid to those atoms.", "Electrons between the atoms, as in an electride, count as an atom's unless the density has a maximum there.", "The remaining notes are on the crystal's structure and ground state.", "r²SCAN puts the magnetic metals Cr, Fe and Co too low in energy beside many of their compounds, so one that has been made can seem unstable, most of all where that element is among its competing phases.", "r²SCAN can give a metal moments that are too large, or that the real one lacks, and can choose the wrong order."], "values": {"mean_charges_e": {"Ti": 0.74, "Fe": -1.48, "Co": -1.48}, "charges_of_unlike_sites_e": {"Ti1": 0.66, "Ti2": 0.82}, "mean_basin_volumes_Å3": {"Ti": 12.6, "Fe": 17.8, "Co": 18.0}}, "structure": {"cell": {"a": 2.998, "c": 9.619}, "sites": [["Ti", "2g", 0, 0, 0.3454], ["Ti", "2h", 0.5, 0.5, 0.1508], ["Fe", "1a", 0, 0, 0], ["Co", "1d", 0.5, 0.5, 0.5]], "relaxed_in": "r²SCAN", "starting_structure": "a calculated one from the Alexandria database"}, "ground_state": {"method": "r²SCAN", "program": "our DFT code", "energy_above_hull_meV_per_atom": 46, "magnetic_order": "ferromagnetic"}, "run_times": {"this_property": ["Our DFT code, r²SCAN single point with Bader charges (6 atoms, 1,152 k-points, spin-polarised): 83 s on 4 vCPUs (AMD EPYC)."]}}